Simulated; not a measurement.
{"reaction": "TaF3(OH)2 → TaF2(OH)2 + F", "what": "Loss of F from trifluorodihydroxotantalum as a radical, in the gas", "ligands": {"OH": "hydroxo"}, "about": "Each species is calculated as one uncharged molecule in vacuum, in its lowest form found, whatever its form in a real solid, liquid or vapour. Molecules are chosen to fill series, and some have never been made.", "series": ["Loss of F from TaFₙ(OH)₅₋ₙ as a radical, in the gas"], "method": {"program": "The DFT code, in Gaussian basis sets, with all electrons and scalar relativity (X2C).", "structures": "Shapes, conformers and spins were searched with the learned potential OrbMol-v2. The lowest few of each spin were then relaxed in PBE0-D3(BJ), which also gave the harmonic vibrations. That used x2c-TZVPPall on C and H, and the energies' basis on other atoms.", "energies": "Single points on those structures, each with a search for lower electronic states, in x2c-TZVPPall (quadruple zeta from K on) with added diffuse functions, and with no counterpoise correction. Open shells are unrestricted, and so is a singlet where that lowers it. Each species has the spin that is lowest in ωB97M-V, which is the main method. ωB97M(2) is a double hybrid. Its second-order term can fail badly for a partly filled d shell, above all in the first row.", "CCSD(T)": "On restricted Hartree–Fock orbitals, in x2c-TZVPPall, plus MP2's change on going to x2c-QZVPPall with added diffuse functions. Hf to Hg instead have cc-pwCVTZ-PP and cc-pwCVQZ-PP, with core potentials. The valence is correlated, with any shells just under it, and the rest is frozen. It isn't extrapolated to a complete basis.", "thermal_terms": "An ideal gas at 1 bar, of rigid rotors with PBE0-D3(BJ)'s unscaled harmonic vibrations. The entropy of modes under about 100 cm⁻¹ is damped by Grimme's formula. Only one conformer counts, so entropies and free energies of floppy molecules are rough. All the methods share these terms, and the spin–orbit shift.", "charges_and_bond_orders": "Intrinsic charges and spin populations come from the DFT code's own form of intrinsic atomic orbitals, and bond orders are Wiberg–Mayer indices in similar orbitals.", "spin_orbit_coupling": "Its shift is that of self-consistent two-component PBE0, in a triple-zeta basis with spin–orbit core potentials on heavy atoms. A light degenerate radical has its first-order lowering instead, and a free F, Cl or Br atom has its hydride's shift plus that lowering (an atom's from the DFT code's built-in PBE atom)."}, "check_against_measurements": "On 30 measured transition metals' bond enthalpies (nearly all to F, Cl or methyl, and none of them to Zr or Hf), ωB97M-V is off by a mean of 18 kJ/mol (4.8%), and passes the marks that were set beforehand. Its changes between like molecules are 23% off, and 47 of the 49 clear ones have the right sign. The other methods' mean errors are PBE0-D3(BJ) 3.7%, r²SCAN-D4 6.2%, ωB97M(2) 5.3%, CCSD(T) 3.8% on 25. CCSD(T)'s leaves out 1 case with a free Cu atom or opposed spins, withheld by a rule made after this check showed that such values can be far off.", "check_of_the_search": "Of 139 random reactions that were searched again, with 2.5 times the effort and other random starts, 0 of 263 species and 2 of 32 saddles came out over 4 kJ/mol lower. The largest fall in a barrier was 41 kJ/mol (13%). The reaction enthalpies moved by a mean of 0.1 kJ/mol (0.04%). That leaves out 1 whose repeat hadn't ended.", "products_less_reactants": {"enthalpy_at_298_K_kJ_per_mol": {"ωB97M-V": 582.9, "PBE0-D3(BJ)": 572.0, "r²SCAN-D4": 591.4, "ωB97M(2)": 586.0, "CCSD(T)": 592.3}, "agreement": "The 5 values agree on its sign. They span 20 kJ/mol, or 3% of ωB97M-V's.", "its_parts_kJ_per_mol": {"ωB97M-V electronic energy": 589.2, "spin–orbit shift": -2.7, "PBE0-D3(BJ) zero-point energy": -7.7, "heating to 298 K": 4.1}, "PBE0-D3(BJ)_entropy_at_298_K_J_per_mol_K": 141, "ωB97M-V_Gibbs_energy_at_1_bar_kJ_per_mol": {"298 K": 541, "500 K": 512, "700 K": 482}, "D3(BJ)_dispersion's_part_of_PBE0's_value_kJ_per_mol": 2.6}, "the_broken_bond_in_PBE0-D3(BJ)": {"ligand": "F", "distances_Å": {"Ta–F": 1.885}, "bond_order": 0.77, "relaxed_force_constant_N_per_m": 412, "ligand's_intrinsic_charge_e": -0.49, "ligand's_Bader_charge_e": -0.69, "electronic_energy_to_part_the_unrelaxed_fragments_kJ_per_mol": 698, "their_relaxation_afterwards_kJ_per_mol": {"the rest": -120, "the ligand": 0}}, "ceilings_on_the_rate": {"method": "A rough ceiling, as no path was searched: the equilibrium constant, times the rate at which the two products would rejoin if every collision of hard spheres 5 Å across did so, and at most kT/h. A barrier to rejoining, a change of spin or the need to line up makes the real rate lower, perhaps by powers of ten. It's the forward rate alone, in the high-pressure limit, so a small molecule at a reactor's pressure can be far slower, and a surface far faster. The rates aren't checked against measurements, and an error of 10 kJ/mol changes one 8-fold at 300 °C. The methods share their entropies, whose error can be tenfold too, and isn't in the spread.", "200 °C": {"log10_of_the_rate_per_s": {"ωB97M-V": -47.0, "PBE0-D3(BJ)": -45.8, "r²SCAN-D4": -47.9, "ωB97M(2)": -47.3, "CCSD(T)": -48.0}, "spread_across_methods_in_powers_of_ten": 2.2, "in_ωB97M-V": {"set_by": "the products' parting", "ΔH_kJ_per_mol": 584, "log10_of_the_prefactor_of_exp(−ΔH/RT)_per_s": 17.5}}, "300 °C": {"log10_of_the_rate_per_s": {"ωB97M-V": -35.7, "PBE0-D3(BJ)": -34.7, "r²SCAN-D4": -36.5, "ωB97M(2)": -36.0, "CCSD(T)": -36.6}, "spread_across_methods_in_powers_of_ten": 1.9, "in_ωB97M-V": {"set_by": "the products' parting", "ΔH_kJ_per_mol": 584, "log10_of_the_prefactor_of_exp(−ΔH/RT)_per_s": 17.5}}, "400 °C": {"log10_of_the_rate_per_s": {"ωB97M-V": -27.9, "PBE0-D3(BJ)": -27.0, "r²SCAN-D4": -28.5, "ωB97M(2)": -28.1, "CCSD(T)": -28.6}, "spread_across_methods_in_powers_of_ten": 1.6, "in_ωB97M-V": {"set_by": "the products' parting", "ΔH_kJ_per_mol": 584, "log10_of_the_prefactor_of_exp(−ΔH/RT)_per_s": 17.4}}}, "species": [{"species": "TaF3(OH)2", "name": "trifluorodihydroxotantalum", "formula": "H2F3O2Ta", "spin": "singlet", "starts_relaxed": {"by the learned potential": 32, "by DFT, until clearly higher": 5}, "in_PBE0-D3(BJ)": {"bonds_to_the_centre": [{"ligand": "F", "count": 2, "distances_Å": {"Ta–F": 1.885}, "bond_order": 0.77, "relaxed_force_constant_N_per_m": 412, "ligand's_intrinsic_charge_e": -0.49}, {"ligand": "F", "count": 1, "distances_Å": {"Ta–F": 1.86}, "bond_order": 0.81, "relaxed_force_constant_N_per_m": 453, "ligand's_intrinsic_charge_e": -0.47}, {"ligand": "OH", "count": 2, "distances_Å": {"Ta–O": 1.88}, "bond_order": 1.02, "relaxed_force_constant_N_per_m": 391, "ligand's_intrinsic_charge_e": -0.34}], "angles_degrees": {"F–Ta–F": [90, 179], "F–Ta–O": [90, 91, 121], "O–Ta–O": [118]}, "centre's_charge_e": {"intrinsic": 2.13, "Bader": 3.17}, "dipole_moment_D": 1.85, "highest_filled_level_eV": -10.32, "orbital_gap_eV": 8.4, "zero_point_energy_kJ_per_mol": 86.8, "entropy_at_298_K_J_per_mol_K": 380, "strongest_harmonic_infrared_bands_[cm⁻¹,km/mol]": [[364, 175], [560, 236], [646, 388], [732, 125], [3916, 413]], "atoms_Å": "Ta 0.000 0.000 0.000; F 1.633 0.493 0.802; F -1.641 -0.507 -0.776; F -0.492 -0.869 1.569; O 0.942 -0.898 -1.357; H 0.537 -1.363 -2.091; O -0.429 1.808 -0.287; H 0.131 2.549 -0.053"}}, {"species": "TaF2(OH)2", "name": "difluorodihydroxotantalum", "formula": "H2F2O2Ta", "spin": "doublet", "⟨S²⟩_in_ωB97M-V": 0.751, "starts_relaxed": {"by the learned potential": 32, "by DFT, until clearly higher": 6}, "in_PBE0-D3(BJ)": {"bonds_to_the_centre": [{"ligand": "F", "count": 2, "distances_Å": {"Ta–F": 1.873}, "bond_order": 0.81, "relaxed_force_constant_N_per_m": 434, "ligand's_intrinsic_charge_e": -0.49}, {"ligand": "OH", "count": 2, "distances_Å": {"Ta–O": 1.881}, "bond_order": 1.04, "relaxed_force_constant_N_per_m": 411, "ligand's_intrinsic_charge_e": -0.35}], "angles_degrees": {"F–Ta–F": [138], "F–Ta–O": [97], "O–Ta–O": [142]}, "centre's_charge_e": {"intrinsic": 1.68, "Bader": 2.6}, "centre's_intrinsic_spin_population": 0.97, "dipole_moment_D": 3.34, "highest_filled_level_eV": -5.6, "orbital_gap_eV": 3.72, "zero_point_energy_kJ_per_mol": 79.2, "entropy_at_298_K_J_per_mol_K": 362, "strongest_harmonic_infrared_bands_[cm⁻¹,km/mol]": [[250, 220], [511, 376], [653, 194], [719, 116], [3976, 449]], "atoms_Å": "Ta 0.000 0.000 0.000; F -1.477 -0.306 -1.110; F 0.338 0.778 1.670; O 0.245 -1.787 0.534; H 0.880 -2.486 0.397; O 0.784 1.356 -1.043; H 1.556 1.466 -1.591"}}, {"species": "F", "name": "fluorine atom", "formula": "F", "smiles": "[F]", "spin": "doublet", "⟨S²⟩_in_ωB97M-V": 0.752}], "run_times": ["search over shapes, conformers and spins, with the learned potential OrbMol-v2, 2 runs (7 to 8 atoms): 48 to 59 s each on 4 vCPUs (AMD EPYC).", "PBE0-D3(BJ) relaxations and vibrations, in the DFT code, 3 runs (1 to 8 atoms): 4 to 1,946 s each on 4 vCPUs (AMD EPYC).", "single points in four functionals, with PBE0's charges and bond orders, in the DFT code, 3 runs (1 to 8 atoms): 3 to 128 s each on 4 vCPUs (AMD EPYC).", "PBE0 single points without and with spin–orbit coupling, in the DFT code, 3 runs (2 to 8 atoms): 3 to 44 s each on 4 vCPUs (AMD EPYC).", "CCSD(T) in a triple-zeta basis, and MP2 in a quadruple-zeta one, in the DFT code, 2 runs (7 to 8 atoms): 66 to 183 s each on 16 vCPUs (AMD EPYC).", "CCSD(T) in a triple-zeta basis, and MP2 in a quadruple-zeta one, in the DFT code (1 atoms): 4 s on 4 vCPUs (AMD EPYC).", "PBE0-D3(BJ) single points of the two unrelaxed fragments, in the DFT code (7 atoms): 19 s on 4 vCPUs (AMD EPYC)."]}